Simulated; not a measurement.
{"formula": "KNO3", "space_group": "Pnma", "property": "effective masses", "method": {"name": "r²SCAN without spin–orbit coupling or phonons, as the bare bands' conductivity masses, averaged over each edge's carriers at 300 K", "program": "The DFT code and BoltzTraP2 26.3.1"}, "notes": ["A carrier's mass is the harmonic mean over directions.", "The distance to the next band is the least at one k-point, among the states within 0.1 eV of the edge.", "Coordinates of k are in the reciprocal axes of the conventional cell.", "The remaining notes are on the crystal's structure and ground state.", "The gap in r²SCAN is typically 20 to 30% too narrow, by our tests."], "caution": "Some of these results are doubtful; see the notes after them.", "values": {"electron_mass_mₑ": 9.5, "electron_masses_by_direction_mₑ": {"along b": 3.9, "along c": 32, "along a": 37}, "electron_density_of_states_mass_mₑ": 15, "effective_density_of_conduction_states_at_300_K_per_cm3": 1.4e+21, "conduction_bottom_at": "Γ", "distance_to_the_next_conduction_band_eV": 0.0, "hole_mass_mₑ": 8.3, "hole_masses_by_direction_mₑ": {"along b": 3.9, "along c": 18, "along a": 21}, "hole_density_of_states_mass_mₑ": 13, "effective_density_of_valence_states_at_300_K_per_cm3": 1.2e+21, "valence_top_at": "near k = (0.27, 0, 0)", "distance_to_the_next_valence_band_eV": 0.0}, "structure": {"cell": {"a": 7.464, "b": 5.573, "c": 6.733}, "sites": [["K", "4c", 0.0149, 0.25, 0.1887], ["N", "4c", 0.153, 0.25, 0.6308], ["O", "4c", 0.0548, 0.25, 0.7807], ["O", "8d", 0.2011, 0.0554, 0.5531]], "relaxed_in": "r²SCAN", "starting_structure": "a calculated one from the Materials Project"}, "ground_state": {"method": "r²SCAN", "program": "dft", "energy_above_hull_meV_per_atom": 0, "magnetic_order": "none"}, "notes_on_the_results": {"on_the_method": {"known_error": "We have no test on bands as narrow as its electrons' and holes', whose masses depend strongly on the functional, and whose real carriers often hop as small polarons."}}, "run_times": {"this_property": ["r²SCAN single point with band energies, 4 runs (20 atoms, 36 k-points): from 8 s (bands at 42 k-points) to 21 s (bands at 320 k-points) on 16 vCPUs (AMD EPYC), summing to 60 s.", "r²SCAN single point with band energies, 2 runs (20 atoms, 36 k-points): 8 s (bands at 2 k-points) and 11 s (bands at 4 k-points) on 4 vCPUs (AMD EPYC).", "BoltzTraP2, band interpolation and Boltzmann transport (20 atoms, 8 bands, 247 irreducible k-points): 5 s on 4 vCPUs (Intel Xeon).", "Together these used 18 vCPU-minutes."]}}